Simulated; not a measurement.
{"formula": "MgZn3S4", "space_group": "I-42m", "property": "point defect", "of": {"defect": "Mg vacancy"}, "method": {"name": "HSE06 supercell at one k-point, with the atoms held where r²SCAN left them after a search in PBEsol, and corrected for its size", "program": "VASP 6.6.1, with our DFT code for the band gap and the permittivities, and pydefect 0.10.1 for the correction", "known_error": "This sort of defect wasn't checked systematically, but donors' levels deeper than 0.1 eV were 0.3 eV from measured ones on average, and anion vacancies' 0.5 eV; it binds localised holes less deeply than our study in r²SCAN, by up to 2 eV in the widest gaps."}, "notes": ["Charges from +4 to −2 were calculated, in a supercell of 48 atoms whose images lie 10.2 Å apart. There, at one mean-value k-point, away from Γ, VASP relaxed 39 defect structures with PBEsol, and then, with r²SCAN, the best at each charge that the defect held. A relaxation stops, often at its first step in the second functional, once it is predicted to gain under 4 meV more in the first or 8 meV in the second, and that gain is counted. One that runs out of steps may have up to 50 meV left. The size correction (after Kumagai and Oba) uses a static permittivity of 7.9 to 8.0 by axis.", "VASP then ran HSE06 on six of the defect's structures and on the perfect cell, with the atoms held. Those are the states that were stable in r²SCAN or might become so, and the hybrid hasn't tested any other charge. The valence-band top is the perfect cell's highest level, moved by r²SCAN's step from its k-point to the true top, and the gap of 3.6 eV is HSE06's by our DFT code.", "Only the nearest neighbours are listed, so longer bonds may be left out.", "The remaining notes are on the crystal's structure and ground state.", "The gap in r²SCAN is typically 20 to 30% too narrow, by our tests."], "caution": "Some of these results are doubtful; see the notes after them.", "values": {"host_band_gap_eV": 3.62, "stable_charges": [4, 2, 0, -2], "further_charges_may_be_stable": true, "transition_levels": [{"charges": "+4/+2", "above_valence_band_eV": 0.03, "below_conduction_band_eV": 3.59}, {"charges": "+2/0", "above_valence_band_eV": 0.88, "below_conduction_band_eV": 2.73}, {"charges": "0/-2", "above_valence_band_eV": 1.29, "below_conduction_band_eV": 2.32}]}, "structure": {"cell": {"a": 5.459, "c": 10.907}, "sites": [["Mg", "2a", 0, 0, 0], ["Zn", "2b", 0, 0, 0.5], ["Zn", "4d", 0, 0.5, 0.25], ["S", "8i", 0.2423, 0.2423, 0.3718]], "relaxed_in": "r²SCAN", "starting_structure": "a calculated one from the Alexandria database"}, "ground_state": {"method": "r²SCAN", "program": "our DFT code", "energy_above_hull_meV_per_atom": 17, "magnetic_order": "none"}, "notes_on_the_results": {"notes": ["As the Fermi level rises through the gap, the defect's charge goes from +4 to +2, then 0, then −2. (+4/+2) lies 0.03 eV above the valence-band top and 3.59 eV below the conduction-band bottom. It takes more than one electron at once, but there the charge +3 lies 0.04 eV higher, so near that a negative U isn't shown. (+2/0) lies 0.88 eV above the valence-band top and 2.73 eV below the conduction-band bottom. It takes more than one electron at once, and there the charge +1 lies at most 0.88 eV higher (which is what a free hole adds to the charge of 0), so the size of any negative U isn't known. (0/−2) lies 1.29 eV above the valence-band top and 2.32 eV below the conduction-band bottom. It takes more than one electron at once, but there the charge −1 lies 0.07 eV higher, so near that a negative U isn't shown.", "Counting from the valence-band top, the study from r²SCAN's energies, in the same gap, has (+3/+2) at 0.10 eV; (+2/−1) unsettled at 0.81 eV; (−1/−2) at 1.58 eV. That study's energy at a charge of −1 isn't plain r²SCAN's, whose self-interaction tends to spread a carrier. The trapped hole's energy is taken from its orbital, as calculated in the same structure without that carrier.", "At a charge of −2, its 4 nearest S (at first 2.43 Å away) move about 0.1 Å inwards. At a charge of 0, its 4 nearest S (at first 2.43 Å away) move by 0.1 to 0.5 Å inwards, and two S have formed a bond of 2.12 Å. At a charge of +2, one S atom nearby moves 2.2 Å, into the empty site, and then has 2 S at 2.10 Å. At a charge of +4, one S atom nearby moves 2.0 Å, into the empty site, and then has 2 S at 1.98 to 2.13 Å, while one other S atom moves 2.0 Å towards the site, and 4 atoms have between them formed 3 S–S bonds of 1.98 to 2.13 Å.", "With self-interaction taken out, the study in r²SCAN traps a hole 1.58 eV from the valence-band top, at a charge of −1. Methods can differ by half an eV or more on such a carrier, even on one structure.", "At a charge of 0 or above, the vacancy's holes can bond the anions around it in many ways. So further starting structures brought those anions together, or moved one towards the empty site. The most promising new structures, if any, were also relaxed in r²SCAN, and count where it finds them clearly lower. A still lower one isn't ruled out. That near the valence-band top, and at so high a charge, (+4/+2) may not lie in the gap at all, given the error of the correction for the cell's size.", "HSE06 often makes so wide a gap too narrow, by a few tenths of an eV or, in the widest, by over 2 eV, so levels may lie further from one edge or both than is given, and one just inside the true gap may be missed."]}, "run_times": {"this_property": ["Our DFT code, r²SCAN single point (8 atoms, 75 k-points): 7 s on 4 vCPUs (AMD EPYC).", "Our DFT code, HSE06 single point (8 atoms, 75 k-points): 20 s on 16 vCPUs (AMD EPYC).", "Our DFT code, r²SCAN single point with band energies (8 atoms, 147 k-points, bands at 4 k-points): 10 s on 4 vCPUs (AMD EPYC).", "Our DFT code, r²SCAN DFPT Γ-point phonons, permittivity and Born charges with their ground state (8 atoms, 5×5×5 k-mesh, further k-points of its own for the field's response): 21 s on 16 vCPUs (AMD EPYC).", "pydefect, finite-size charge corrections, 51 runs: 1 to 4 s each on 4 vCPUs, summing to 1.9 min.", "Its runs, timed or not, include those on the perfect crystal, and the semilocal search for the defect's structures."]}}